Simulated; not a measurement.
{"formula": "C18H12Lu2O14", "space_group": "P-1", "property": "surface energy and band edges", "of": {"face": "(0 2 -1)", "terminations": ["half a plane of H, with H (out of C3H2) at 0.46 Å, O (out of CHO) at 0.69 Å, O (out of C2HO) at 0.95 Å, HO at 1.60 Å, CH (out of C2HO) at 2.07 Å, C at 2.20 Å, CH (out of CHO) at 2.34 Å, C at 2.46 Å, C3H (out of C3H2) at 2.64 Å, LuCO3 at 2.84 Å, half a plane of H at 3.08 Å, LuCO2 (out of LuCO3) at 3.24 Å and C3H2 at 3.46 Å beneath it as cut", "O (out of LuCO3), with half a plane of H at 0.23 Å, H (out of C3H2) at 0.70 Å, O (out of CHO) at 0.92 Å, CO (out of C2HO) at 1.15 Å, O at 1.34 Å, HO at 1.84 Å, O at 2.13 Å, C2H (out of C2HO) at 2.32 Å, C at 2.44 Å, CH (out of CHO) at 2.57 Å, C at 2.69 Å, C3H (out of C3H2) at 2.88 Å, LuCO3 at 3.08 Å, half a plane of H at 3.31 Å and LuCO3 at 3.47 Å beneath it as cut"]}, "method": {"name": "r²SCAN+rVV10 on a slab", "program": "dft"}, "notes": ["The cut isn't flat, but goes round some atoms.", "The cut breaks 3.9 Lu–O (2.26 to 2.32 Å) bonds per nm², besides 3.9 H···O (1.70 to 1.71 Å) hydrogen bonds, for the two new faces together.", "The slab's two sides differ, so its energy and stress are their means, and any pair of numbers is in the order of the terminations.", "The slab is bare and stoichiometric. A learned potential (PET-OMat) chose its cut.", "The remaining notes are on the crystal's structure and ground state.", "The gap in r²SCAN+rVV10 is typically 20 to 30% too narrow, by our tests."], "caution": "Some of these results are doubtful; see the notes after them.", "structure": {"cell": {"a": 6.957, "b": 7.426, "c": 10.077, "alpha": 74.88, "beta": 71.67, "gamma": 87.99}, "sites": [["Lu", "2i", 0.1886, 0.2836, 0.4863], ["H", "2i", 0.228, 0.4101, 0.1489], ["H", "2i", 0.182, 0.8046, 0.0889], ["H", "2i", 0.3398, 0.3887, 0.8959], ["H", "2i", 0.276, 0.6606, 0.332], ["H", "2i", 0.4314, 0.8085, 0.8497], ["H", "2i", 0.4937, 0.5859, 0.333], ["C", "2i", 0.0639, 0.4905, 0.8565], ["C", "2i", 0.126, 0.4659, 0.7077], ["C", "2i", 0.1281, 0.4477, 0.0839], ["C", "2i", 0.1913, 0.4373, 0.9415], ["C", "2i", 0.212, 0.9886, 0.2794], ["C", "2i", 0.3222, 0.8888, 0.0496], ["C", "2i", 0.3602, 0.997, 0.1339], ["C", "2i", 0.4176, 0.9285, 0.5575], ["C", "2i", 0.4613, 0.8909, 0.9161], ["O", "2i", 0.0317, 0.5374, 0.6193], ["O", "2i", 0.1117, 0.8344, 0.3485], ["O", "2i", 0.198, 0.1291, 0.3273], ["O", "2i", 0.2471, 0.9887, 0.6062], ["O", "2i", 0.2672, 0.357, 0.6723], ["O", "2i", 0.3583, 0.5502, 0.3346], ["O", "2i", 0.4707, 0.7638, 0.5921]], "relaxed_in": "r²SCAN+rVV10", "starting_structure": "a measured one from the Crystallography Open Database", "slab": {"atoms": 276, "thickness_A": 18.5, "surface_cell": {"a": 6.96, "b": 22.27, "gamma": 89.1}}}, "values": {"mean_surface_energy_J_per_m2": null, "ionisation_energy_eV": null, "electron_affinity_eV": null}, "ground_state": {"method": "r²SCAN+rVV10", "program": "dft", "energy_above_hull_meV_per_atom": 130, "magnetic_order": "none"}, "notes_on_the_results": {"notes": ["As cut, the slab has an electric field inside, from a polar cut or from charge that passes between its sides, and it wasn't relaxed. Another termination of this face needn't have one. Such a field tilts a slab's levels, and makes its energy depend on its thickness. So its figures are unreliable, and none is given as a value."], "on_the_method": {"known_error": "None applies, since it gives no value."}}, "run_times": {"this_property": ["The learned potential PET-OMat, first guess at the structure, which DFT may not use (46 atoms): 16 s on 4 vCPUs (Intel Xeon).", "The learned potential PET-OMat, screening and relaxations of candidate slabs, 8 runs: from 11 s (at most 128 atoms) to 30 min (at most 200 atoms, 8 faces) on 16 vCPUs (AMD EPYC), summing to 84 min.", "r²SCAN+rVV10 relaxation in a fixed cell, 2 runs (4 k-points, cell with vacuum): 1.7 min (138 atoms, 16 steps) and 2.1 min (230 atoms, 11 steps) on 16 vCPUs (AMD EPYC).", "r²SCAN+rVV10 single point, 20 runs: from 6 s (46 atoms, 24 k-points) to 20 min (230 atoms, 36 k-points, cell with vacuum) on 16 vCPUs, summing to 58 min.", "r²SCAN+rVV10 single point with band energies, 3 runs: from 6 s (46 atoms, 12 k-points, bands at 1 k-point) to 3.2 min (230 atoms, 6 k-points, bands at 14 k-points, cell with vacuum) on 16 vCPUs (AMD EPYC), summing to 3.4 min.", "HSE06 single point with band energies (46 atoms, 12 k-points, bands at 3 k-points): 63 s on 16 vCPUs (Intel Xeon).", "HSE06 single point (138 atoms, 4 k-points, cell with vacuum): 2.8 min on 16 vCPUs (AMD EPYC).", "Together these used 41 vCPU-hours.", "These runs were for 5 cuts of its faces together."]}}